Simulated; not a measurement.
{"formula": "Ba3ScZr2O9", "space_group": "P-3m1", "property": "electric field gradients and quadrupole couplings", "method": {"name": "r²SCAN", "program": "dft", "known_error": "In our tests on 74 crystals, none a known magnet or with a U, 83 quadrupole couplings lay typically 10% from the measured ones, but small ones can be far off, and in four salts with nearly degenerate d orbitals Fe's Mössbauer splittings were mostly 1.6 to 3 times too large."}, "notes": ["The gradients are for atoms at rest. Vzz is the tensor's principal value of largest size. A coupling is the size of eQVzz/h, for the isotope's tabulated quadrupole moment Q (Stone, IAEA, INDC(NDS)-0833, 2021). A site's number counts its element's sites in the structure's order.", "The gradients are those of the magnetic state, whose order, uneven filling of the orbitals or slight distortion can give a site a gradient or an asymmetry that the structure's symmetry forbids. Where it makes a site's atoms differ, the largest is given. An NQR line leaves out the hyperfine field of that order, which would split it.", "The remaining notes are on the crystal's structure and ground state.", "r²SCAN can give a metal moments that are too large, or that the real one lacks, and can choose the wrong order."], "caution": "Some of these results are doubtful; see the notes after them.", "structure": {"cell": {"a": 5.938, "c": 7.279}, "sites": [["Ba", "1a", 0, 0, 0], ["Ba", "2d", "1/3", "2/3", 0.337], ["Sc", "1b", 0, 0, 0.5], ["Zr", "2d", "1/3", "2/3", 0.8305], ["O", "3e", 0.5, 0, 0], ["O", "6i", 0.1672, 0.8328, 0.6674]], "relaxed_in": "r²SCAN", "starting_structure": "a calculated one from the Alexandria database"}, "values": {"sites": {"Ba1": {"Vzz_1e21_V_per_m2": -0.86, "asymmetry": 0.0, "isotope": "137Ba", "quadrupole_coupling_size_MHz": 4.9, "highest_NQR_line_MHz": 2.45}, "Ba2": {"Vzz_1e21_V_per_m2": 0.46, "asymmetry": 0.0, "isotope": "137Ba", "quadrupole_coupling_size_MHz": 2.64, "highest_NQR_line_MHz": 1.32}, "Sc": {"Vzz_1e21_V_per_m2": -0.05, "asymmetry": 0.0, "Vzz_axis": "along c", "isotope": "45Sc", "quadrupole_coupling_size_MHz": 0.27, "highest_NQR_line_MHz": 0.058}, "Zr": {"Vzz_1e21_V_per_m2": -0.04, "asymmetry": 0.0, "isotope": "91Zr", "quadrupole_coupling_size_MHz": 0.178, "highest_NQR_line_MHz": 0.053}, "O1": {"Vzz_1e21_V_per_m2": -2.23, "asymmetry": 0.08, "isotope": "17O", "quadrupole_coupling_size_MHz": 1.38, "highest_NQR_line_MHz": 0.413}, "O2": {"Vzz_1e21_V_per_m2": -2.97, "asymmetry": 0.04, "isotope": "17O", "quadrupole_coupling_size_MHz": 1.84, "highest_NQR_line_MHz": 0.552}}}, "ground_state": {"method": "r²SCAN", "program": "dft", "energy_above_hull_meV_per_atom": 33, "magnetic_order": "ferromagnetic", "kind_of_order_is_decided_in_this_method": false}, "notes_on_the_results": {"notes": ["At Ba1, Ba2, Zr, O1 and O2, a coarser mesh of k-points may change the gradient by up to a quarter, or by 0.04 × 10²¹ V/m² where it is small.", "The remaining notes are on the crystal's structure and ground state.", "The magnetic order is undecided, since the lowest states are too close to rank with confidence.", "The ground state's Fermi level lies about 0.2 eV below a gap of about 3.9 eV, with 1 hole between them for every 15 atoms. The crystal's carriers and moments are those of holes in its anions' p bands. A functional without exact exchange spreads such holes too far, and so can a hybrid on the same symmetric structure. A real crystal would probably trap them, on single anions or in bonds between two, and not be a magnetic metal."]}, "run_times": {"this_property": ["r²SCAN single point with electric field gradients, 2 runs (15 atoms, spin-polarised): 27 s (525 k-points) and 46 s (972 k-points) on 16 vCPUs (AMD EPYC)."]}}